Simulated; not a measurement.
{"formula": "Y2Ni3Al", "space_group": "P6_3/mmc", "property": "plasma frequency and Fermi velocity", "method": {"name": "r²SCAN", "program": "The DFT code and BoltzTraP2 26.3.1", "known_error": "In our tests on 28 metals, its plasma frequencies missed the measured ones by 13% in the median and were mostly too high, most of all in the magnets Fe and FeSn, at 1.7 and 2.6 times the measured."}, "notes": ["BoltzTraP2 interpolated the bands from 3978 irreducible k-points. The sums over the Fermi surface are at 300 K, without spin–orbit coupling. The plasma frequency is Drude's, unscreened. All electrons are taken to have one mean free path λ, which isn't calculated. Correlations that make electrons heavier are left out."], "structure": {"cell": {"a": 5.278, "c": 8.047}, "sites": [["Y", "4f", "1/3", "2/3", 0.0598], ["Ni", "6h", 0.8324, 0.6648, 0.25], ["Al", "2a", 0, 0, 0]], "relaxed_in": "r²SCAN", "starting_structure": "a calculated one from the Alexandria database"}, "values": {"plasma_frequency_eV": 3.43, "rms_fermi_velocity_1e5_m_per_s": 3.14, "resistivity_times_mean_free_path_1e-16_ohm_m2": 14.0, "lowest_plasma_frequency_eV": 2.93, "highest_plasma_frequency_eV": 4.27, "resistivity_times_mean_free_path_along_best_axis_1e-16_ohm_m2": 9.54, "resistivity_times_mean_free_path_along_worst_axis_1e-16_ohm_m2": 18.3}, "ground_state": {"method": "r²SCAN", "program": "dft", "energy_above_hull_meV_per_atom": 42, "magnetic_order": "none"}, "notes_on_the_results": {"notes": ["The plasma frequency is 2.93 eV in the ab plane and 4.27 along c, with a root mean square of 3.43. On their own k-mesh, these sums have 0.74 states per eV and atom at the Fermi level.", "The resistivity times λ is 18.3 × 10⁻¹⁶ Ω m² in the ab plane and 9.54 along c, with a harmonic mean of 14.0."]}, "run_times": {"this_property": ["r²SCAN single point with band energies (12 atoms, 320 k-points, bands at 48 k-points): 17 s on 4 vCPUs (AMD EPYC).", "r²SCAN single point with band energies, 15 runs (12 atoms, 320 k-points): from 9 s (bands at 105 k-points) to 32 s (bands at 796 k-points) on 16 vCPUs (AMD EPYC), summing to 5.3 min.", "BoltzTraP2, band interpolation and Boltzmann transport, 5 runs (12 atoms): from 3 s (10 bands, 48 irreducible k-points) to 20 s (8 bands, 1,440 irreducible k-points) on 4 vCPUs (AMD EPYC), summing to 39 s.", "BoltzTraP2, band interpolation and Boltzmann transport (12 atoms, 9 bands, 3,978 irreducible k-points): 1.9 min on 32 vCPUs (AMD EPYC).", "Together these used 2.5 vCPU-hours."]}}